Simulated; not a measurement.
{"film": "amorphous InGaZnO₄ of low density (4.75 g/cm³)", "defect": "one H in an oxygen vacancy", "method": "Plane-wave PAW DFT in VASP 6.6.1, with the potentials In_d, Ga_d_GW, Zn, O and H, at 450 eV, in a periodic amorphous cell of about 72 metal atoms, made self-consistent at the one k-point (¼, ¼, ¼). Each run begins with a rough one in PBEsol, which in a charged cell gives a BRMIX warning, as it starts from neutral atoms. Every run is a single point at a structure that r²SCAN relaxed in our DFT code, in a cell that a learned potential had quenched. A defect's structure is a minimum from a search about one site. It needn't be the lowest there, nor its charge the stable one. The cell has one defect for about 100 O, and a uniform background cancels any charge. Its O are matched to the perfect film's by the least movement, which also names any vacant site, and a distance from the defect is from the nearest of that site and its H. r²SCAN and LAK are meta-GGAs, and HSE06 is a screened hybrid. A quadrupole coupling, as NMR sees it, is C_Q = eQV_zz/h, where V_zz is the largest principal value in size of the electric field gradient at the nucleus, with the atoms at rest and no spin. η is that tensor's asymmetry, from 0 to 1, and near 1 the sign of C_Q means little. Q is 2.85783 for ²H, −25.58 for ¹⁷O, 772 for ¹¹⁵In, 107 for ⁷¹Ga and 122 for ⁶⁷Zn, in mb (Pyykkö, Mol. Phys. 116, 1328, 2018), the last good to 8%. The cores are frozen, so their polarisation is left out. The atoms described are any H, any hydroxyl's O, the nearest metal to any H on metal and, where electrons are trapped, the nearby metal or pair of metals whose spheres gain most s electrons in r²SCAN. Beside an H, those must also match the metals that hold the electrons in our DFT code. If that leaves no O or no metal, the most changed one is added, which is that within 4 Å whose 1s level the defect moves most, up or down. In, Ga and Zn count as bonded to O within 2.65, 2.35 and 2.5 Å, and to H within 2.45, 2.2 and 2.25, and H to O within 1.3.", "film's_making": "The film is modelled by 8 cubic, periodic and stoichiometric cells of 168 atoms, with no surface and no hydrogen of their own. A learned potential cooled each from a melt, at 10 K/ps from 1,900 to 700 K, in a swollen box that it then released, which left it less dense, with wider voids. r²SCAN relaxed the cells to zero pressure, though a cube keeps a shear stress of about 1 GPa, and aged them: it put a vacancy (neutral, and +2) or a proton at each O, or a hydride beside each metal atom, relaxed, undid that and relaxed again, and kept any form that was over 0.04 eV lower with no O–O or metal–metal bond. A wider search can still find lower ones. A sputtered or ALD film isn't made so, and its structure may differ.", "known_errors": "Against PySCF's r²SCAN with all electrons in 11 small molecules, the gradients at In, Ga and Zn were on average 10 to 12% too small with the usual potentials, and 2 to 4% with semicore ones, which free the next s and p shells. With either they were about 4% too small at O, and 3% too large at H. In four cells of amorphous InGaZnO₄, semicore potentials raised In's by 10%, Ga's by 9% and Zn's by 4%. No value here is corrected for that. In five defects' cells with the usual potentials, a cutoff of 600 eV or four k-points moved an element's in r²SCAN by under 1% on average. No larger cell was tried, and no second code has repeated a film.", "lab_check": "Against seven measured couplings of Zn, Ga and O in crystalline oxides and hydroxides, r²SCAN's median miss was 20%, which misses our bar of 15%, LAK's 20% and HSE06's 18%. r²SCAN's were 20 to 26% too small at three Ga, 43% at the one Zn, and up to 17% too large at three O. With semicore potentials, which we tried afterwards, its median miss was 18%. We found none at In or H, or in a film.", "series": "Quadrupole couplings: single H atoms in oxygen vacancies in amorphous InGaZnO₄ of low density (4.75 g/cm³)", "cell": {"name": "cell 2, site 127", "atoms_with_no_defect": "In24 Ga24 Zn24 O96", "side_Å": 13.91, "film's_density_g/cm³": 4.75}, "charge": "−1", "hydrogen_is": "H on metal", "metals_about_the_vacant_site_in_the_perfect_film": "InGa2", "atoms_within_4_Å_of_the_defect_or_described_below,_by_their_numbers_in_this_cell,_xyz_in_Å": "the vacant site: -0.89 -0.11 -0.85; H 167: 0.00 0.00 0.00; Ga 36: 0.74 -0.92 -1.07; Ga 46: -1.82 1.23 -1.06; O 158: -0.45 -2.01 -1.96; In 16: -2.37 -1.05 -2.31; Zn 53: 1.35 -0.69 1.74; O 133: 0.52 1.01 2.38; O 96: -1.99 1.86 0.61; O 89: 1.84 -1.97 -0.03; O 131: 1.28 0.25 -2.41; Zn 69: -1.47 0.86 2.17; Zn 66: 1.85 1.96 1.17; O 100: 0.86 2.81 -0.22; O 146: -1.29 2.38 -2.53; Zn 57: 1.26 2.07 -1.87; O 156: 2.85 0.35 1.12; Zn 65: -2.70 -2.06 0.95; O 86: 0.33 -2.18 2.34; O 74: -3.48 -2.03 -0.76; O 144: -2.25 -0.91 2.39; O 166: -3.08 0.19 -3.88; Ga 26: -2.06 1.67 -4.12; Ga 31: -0.53 -3.85 -2.09", "about_this_form": ["Its H is bonded as at charge +1, and metals nearby trap the two further electrons. Except in Ga-rich films with no In, such forms nearly always lie over their site's form at +1 in HSE06, even with the Fermi level at the conduction edge."], "nuclei": [{"nucleus": "²H of atom 167", "is": "an H on metal", "neighbours_(and_how_many_O_each_metal_has)": "Ga at 1.59 Å (3 O); nearest O at 2.63 and 2.70 Å", "C_Q_MHz": {"r²SCAN": 0.063, "LAK": 0.066, "HSE06": 0.063}, "η": {"r²SCAN": 0.18, "LAK": 0.19, "HSE06": 0.2}}, {"nucleus": "¹⁷O of atom 100", "is": "the most changed O within 4 Å", "neighbours_(and_how_many_O_each_metal_has)": "Zn at 1.86 Å (3 O), Zn at 1.90 Å (4 O), In at 2.16 Å (6 O)", "from_the_defect_Å": 2.95, "in_the_perfect_film": "Zn at 1.90 Å (3 O), Ga at 1.94 Å (4 O), Zn at 1.98 Å (4 O), In at 2.48 Å (6 O)", "moved_from_there_Å": 0.37, "in_the_perfect_film_in_r²SCAN": {"C_Q_MHz": 2.98, "η": 0.71}, "C_Q_MHz": {"r²SCAN": -2.19, "LAK": -2.07, "HSE06": -2.21}, "η": {"r²SCAN": 0.69, "LAK": 0.67, "HSE06": 0.71}}, {"nucleus": "⁷¹Ga of atom 36", "is": "the nearest metal to an H on metal", "neighbours": "O at 1.84, 1.85 and 1.86 Å; H at 1.59 Å; nearest metal Zn at 2.88 Å", "from_the_defect_Å": 1.59, "in_the_perfect_film": "O at 1.83, 1.84, 1.85 and 1.89 Å; nearest metal In at 3.06 Å", "moved_from_there_Å": 0.26, "in_the_perfect_film_in_r²SCAN": {"C_Q_MHz": 15.6, "η": 0.9}, "C_Q_MHz": {"r²SCAN": 12.9, "LAK": 12.8, "HSE06": 13.2}, "η": {"r²SCAN": 0.26, "LAK": 0.25, "HSE06": 0.23}}, {"nucleus": "⁷¹Ga of atom 46", "is": "a metal with a share of the trapped electrons", "neighbours": "O at 1.80 and 1.93 Å; nearest metal In at 2.66 Å", "from_the_defect_Å": 1.65, "in_the_perfect_film": "O at 1.80, 1.86, 1.86 and 1.94 Å; nearest metal Zn at 2.96 Å", "moved_from_there_Å": 1.07, "s_electrons_gained_in_r²SCAN": 0.2, "in_the_perfect_film_in_r²SCAN": {"C_Q_MHz": -19.3, "η": 0.74}, "C_Q_MHz": {"r²SCAN": 51.7, "LAK": 52.7, "HSE06": 53.2}, "η": {"r²SCAN": 0.7, "LAK": 0.71, "HSE06": 0.71}}, {"nucleus": "¹¹⁵In of atom 16", "is": "a metal with a share of the trapped electrons", "neighbours": "O at 2.13, 2.14, 2.18 and 2.19 Å; nearest metal Ga at 2.66 Å", "from_the_defect_Å": 2.27, "in_the_perfect_film": "O at 2.06, 2.09, 2.15, 2.18 and 2.23 Å; nearest metal Ga at 3.06 Å", "moved_from_there_Å": 0.28, "s_electrons_gained_in_r²SCAN": 0.07, "in_the_perfect_film_in_r²SCAN": {"C_Q_MHz": -163, "η": 0.75}, "C_Q_MHz": {"r²SCAN": 237, "LAK": 236, "HSE06": 248}, "η": {"r²SCAN": 0.18, "LAK": 0.26, "HSE06": 0.2}}], "other_atoms_within_4_Å": {"columns": "the atom (and its neighbours), its distance from the defect in Å, C_Q in MHz in the perfect film in r²SCAN, the same here in r²SCAN, LAK and HSE06, and η here in r²SCAN", "rows": ["O 158 (InGa2) 2.24 4.07 4.91 4.54 5.15 0.63", "Zn 53 (4 O) 2.31 43.9 42.3 43.1 43.0 0.61", "O 133 (Zn4) 2.63 3.13 2.99 2.72 3.09 0.66", "O 96 (InGaZn) 2.70 3.44 -4.04 -3.76 -4.22 0.84", "O 89 (In2GaZn) 2.70 4.18 3.96 3.71 4.13 0.64", "O 131 (InGaZn) 2.70 5.20 5.27 4.82 5.49 0.03", "Zn 69 (4 O) 2.75 23.2 22.2 22.5 22.7 0.33", "Zn 66 (4 O) 2.94 22.0 -26.8 27.1 -27.6 1.00", "O 146 (InGa2) 3.03 5.04 3.64 3.35 3.82 0.17", "Zn 57 (3 O) 3.06 52.7 48.0 49.0 49.1 0.28", "O 156 (InZn2) 3.08 4.02 3.89 3.58 4.10 0.68", "Zn 65 (3 O) 3.21 50.0 51.0 51.8 51.7 0.39", "O 86 (InGaZn) 3.21 5.26 5.30 4.92 5.50 0.50", "O 74 (InGaZn) 3.22 5.13 4.94 4.60 5.04 0.26", "O 144 (GaZn2) 3.40 5.04 5.08 4.79 5.15 0.09", "O 166 (InGaZn) 3.74 5.61 4.78 4.42 4.90 0.54", "Ga 26 (4 O) 3.90 -13.7 12.7 12.7 13.4 0.95", "Ga 31 (4 O) 3.96 16.4 14.8 14.9 15.3 0.82"]}, "run_times": ["r²SCAN ground state, with core levels and field gradients, in VASP, 2 runs (168 atoms): 542 to 952 s each on 16 vCPUs (AMD EPYC, Intel Xeon).", "LAK ground state, with core levels and field gradients, in VASP (168 atoms): 851 s on 16 vCPUs (Intel Xeon).", "HSE06 ground state, with core levels and field gradients, in VASP (168 atoms): 2,290 s on 16 vCPUs (AMD EPYC)."]}